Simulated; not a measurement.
{"formula": "KSn2P2", "space_group": "R-3m", "property": "Mössbauer parameters", "of": {"nucleus": "119Sn"}, "method": {"name": "r²SCAN+rVV10", "program": "dft", "known_error": "In our tests its isomer shifts missed 27 measured ones by 0.12 mm/s on average, and its splittings were typically a quarter off, and too large for tin(II)."}, "notes": ["The parameters are for atoms at rest. Velocities are for the γ ray of 23.87 keV. The splitting has the sign of eQVzz, for the excited level's tabulated quadrupole moment Q of −132 mb (Stone, IAEA, INDC(NDS)-0833, 2021).", "The isomer shift is against CaSnO₃ or SnO₂, from the density at the nucleus by a straight line that is fitted to the measured shifts of 27 sites. How well it ranks similar crystals hasn't been tested.", "Spin–orbit coupling is left out, which can move the gradients at and beside Sn. In our tests it moved some heavy elements' by next to nothing, and Bi's in Bi₂Se₃ by over half."], "structure": {"cell": {"a": 3.94, "c": 29.001}, "sites": [["K", "3a", 0, 0, 0], ["Sn", "6c", 0, 0, 0.2095], ["P", "6c", 0, 0, 0.4138]], "relaxed_in": "r²SCAN+rVV10", "starting_structure": "a calculated one, made by putting other elements into a structure from the Materials Project or the Crystallography Open Database and relaxing it with the learned potential PET-OMat"}, "values": {"sites": {"Sn": {"isomer_shift_mm_per_s": 2.18, "quadrupole_splitting_mm_per_s": 0.46, "Vzz_1e21_V_per_m2": -5.53, "asymmetry": 0, "Vzz_axis": "along c"}}}, "ground_state": {"method": "r²SCAN+rVV10", "program": "dft", "energy_above_hull_meV_per_atom": 0, "magnetic_order": "none"}, "notes_on_the_results": {"notes": ["By Löwdin's projections, Sn's valence shell holds 1.47 s and 2.27 p electrons, of which the p orbital along the axis of Vzz holds 0.87 electrons, and the two across it 0.70 each on average. These counts move charge from anions to cations, so they compare only between sites with like neighbours, and to about 0.03 electron. In our tests an imbalance of under 0.2 electron followed the gradient poorly. In a few test crystals an s electron was worth about +3.6 mm/s of shift, and a p electron −0.4."]}, "run_times": {"this_property": ["r²SCAN+rVV10 single point with electric field gradients, 2 runs (5 atoms): 8 s (2,000 k-points) and 9 s (3,267 k-points) on 16 vCPUs (Intel Xeon).", "r²SCAN+rVV10 single point (5 atoms, 784 k-points): 10 s on 4 vCPUs (Intel Xeon).", "Together these used 5.2 vCPU-minutes."]}}